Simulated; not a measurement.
{"formula": "Mg3Ag4In", "space_group": "R-3m", "property": "electric field gradients and quadrupole couplings", "method": {"name": "r²SCAN", "program": "dft", "known_error": "In our tests on 74 crystals, 83 quadrupole couplings of various elements lay typically 10% from the measured ones, and within 25% four times in five, though small ones can be far off."}, "notes": ["The gradients are for atoms at rest. Vzz is the tensor's principal value of largest size. A coupling is the size of eQVzz/h, for the isotope's tabulated quadrupole moment Q (Stone, IAEA, INDC(NDS)-0833, 2021). A site's number counts its element's sites in the structure's order.", "Spin–orbit coupling is left out, which can move the gradients at and beside In. In our tests it moved some heavy elements' by next to nothing, and Bi's in Bi₂Se₃ by over half."], "caution": "Some of these results are doubtful; see the notes after them.", "values": {"sites": {"Mg1": {"Vzz_1e21_V_per_m2": -0.23, "asymmetry": 0.0, "isotope": "25Mg", "quadrupole_coupling_size_MHz": 1.1, "highest_NQR_line_MHz": 0.331}, "Mg2": {"Vzz_1e21_V_per_m2": 0.04}, "Ag1": {"Vzz_1e21_V_per_m2": null}, "Ag2": {"Vzz_1e21_V_per_m2": -0.59, "asymmetry": 0.0}, "In": {"Vzz_1e21_V_per_m2": 1.91, "asymmetry": 0.0, "Vzz_axis": "along c (towards a neighbouring Ag)", "isotope": "115In", "quadrupole_coupling_size_MHz": 35.6, "highest_NQR_line_MHz": 5.94}}}, "structure": {"cell": {"a": 4.697, "c": 23.087}, "sites": [["Mg", "3a", 0, 0, 0], ["Mg", "6c", 0, 0, 0.2506], ["Ag", "6c", 0, 0, 0.123], ["Ag", "6c", 0, 0, 0.3735], ["In", "3b", 0, 0, 0.5]], "relaxed_in": "r²SCAN", "starting_structure": "a calculated one from the Materials Project"}, "ground_state": {"method": "r²SCAN", "program": "dft", "energy_above_hull_meV_per_atom": 0, "magnetic_order": "none"}, "notes_on_the_results": {"notes": ["In 10²¹ V/m², Vzz comes out as +0.46 (asymmetry 0.00) at Ag1. That isn't given as a value, since it changes much with the k-points.", "At In, a coarser mesh of k-points changes the gradient by 13%.", "By Löwdin's projections, In's p orbital along the axis of Vzz holds 1.09 electrons, and the two across it 1.11 each on average. These counts move charge from anions to cations, so they compare only between sites with like neighbours, and to about 0.03 electron. In our tests an imbalance of under 0.2 electron followed the gradient poorly.", "At Mg1, Mg2 and Ag2, a coarser mesh of k-points may change the gradient by up to a quarter, or by 0.04 × 10²¹ V/m² where it is small.", "At Mg2 the asymmetry comes out as 0.00, and 25Mg's coupling and highest NQR line as 0.181 and 0.054 MHz. Only Vzz is given as a value, and it shows only that the gradient is near zero, since in a metal so small a one may be mostly the k-mesh's noise."]}, "run_times": {"this_property": ["r²SCAN single point with electric field gradients, 2 runs (8 atoms): 7 s (1,372 k-points) and 15 s (2,916 k-points) on 16 vCPUs (AMD EPYC).", "r²SCAN single point (8 atoms, 784 k-points): 12 s on 4 vCPUs (AMD EPYC).", "Together these used 6.7 vCPU-minutes."]}}